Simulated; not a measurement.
{"material": "amorphous SiO₂/largely crystalline HfO₂ with an oxide layer of 75% Li and 25% Ca", "family": "dipole layers between amorphous silica and largely crystalline hafnia", "design": {"dopant": "Li", "codopant": "Ca", "share": 25}, "added_cations_1e14_per_cm2": {"Ca": 1.81, "Li": 5.44}, "method": "Learned potentials made this structure. NEP89 quenched the two films, and PET-MAD relaxed them, and then, with every mass set to 25 u, melted the middle of the stack at 5000 K, held it at 3200 K for 4.5 ps, cooled it to 1400 K in 9 ps and then to 100 K, and relaxed it. r²SCAN at 500 eV (PAW, Γ point, dipole correction) then relaxed it for up to 12 steps, towards 0.12 eV/Å. Atoms tagged 0 stayed where the potentials put them, and those tagged 2 moved as one body. The undoped stacks' and crystalline oxides' values were calculated beforehand in the DFT code, with the same PAW files. A threshold shift is the vacuum step of a blank, which is the same stack with a layer of HfO₂, less this stack's.", "check_against_measurements": "This method missed its check: for six elements, differences between mean shifts were 0.32 V off, where 0.25 was allowed and predicting no change gives 0.44. That supports a large change's direction, and not its size. The other quantities are unchecked. No measured shift was compared for Ca. No measured shift was compared for Li.", "limits": "There is no silicon channel, gate metal or fixed charge, and the layer was put at the interface by hand. The potentials have no explicit long-range electrostatics. PET-MAD's energies favour large dipoles more than r²SCAN's do, so it probably exaggerates differences between layers. The slab's free faces can set its gap. The melt's height is fixed by an assumed volume for each oxide, which the added thickness mostly repeats.", "note": "This is one small glass. Its step scatters from glass to glass by 0.6 to 1.2 V, depending on the layer, so only the mean of many is a prediction. A state's shares are as the DFT code divides it among the atoms, and another division would give other shares.", "zero_of_the_shifts": "The blank only adds HfO₂ to HfO₂, which should shift nothing, yet its vacuum step lies 0.26 ± 0.05 V from that of the stack with no layer, for an unknown cause. So the zero of these shifts is unsure by about that much, and those from the blank were mostly more negative than the measured ones.", "threshold_shift_of_all_cells_V": {"mean": -0.872, "standard_error": 0.086, "cells": 127, "mean_from_the_stack_with_no_layer": -0.613}, "r2SCAN": {"vacuum_step_hafnia_less_silica_eV": -0.143, "slab_gap_eV": 4.365, "highest_filled_state_shares": {"O": 0.94, "Si": 0.04, "Hf": 0.0, "Li": 0.02, "Ca": 0.0}, "lowest_empty_state_shares": {"O": 0.53, "Si": 0.12, "Hf": 0.28, "Li": 0.03, "Ca": 0.04}, "threshold_shift_V": -1.274, "largest_force_left_eV_per_angstrom": 0.09, "dopants": {"Ca": {"effective_coordination_number": 4.22, "oxygen_bond_angstrom": 2.313, "share_of_its_oxygens_on_Si": 0.89, "share_of_its_oxygens_on_Hf": 0.22}, "Li": {"effective_coordination_number": 2.89, "oxygen_bond_angstrom": 1.891, "share_of_its_oxygens_on_Si": 0.78, "share_of_its_oxygens_on_Hf": 0.33}}, "Si_O_Si_bridges": 42, "oxygens_on_one_Si": 12, "O_O_bonds": 0}, "structure_from_the_learned_potentials": {"cell_angstrom": [10.5, 10.5, 28.0], "elements": "O O O O O O Si O O O O O Si Si O O Si O O Si O O Si Si O O O Si O Si Si O O O O O Si O O O Si O O Si Si Si O Si Si Si Si Si O O Si Si O O O O O Si O O Si O O O O O O O Hf O Hf Hf O Hf Hf Hf O Hf O O O O O O O Hf Hf O Hf Hf O O O O Hf O O O Hf O O O O Hf O O O O O Hf O O O Hf Hf Hf O Hf O O O Hf Hf O O O O O O O O O O Hf Hf O O O Hf O O Li O Ca Li Li Li O O Ca O Li Li", "tags": "1101110100001111010000111111010101100110101000101111100111111001100000012111212122221221212121112122112121121112211121111222212211221222212111221111111111111", "positions_angstrom": [[8.484, 1.46, 11.74], [5.894, 10.258, 12.524], [5.738, 10.232, 6.421], [8.348, 6.551, 15.202], [2.286, 7.958, 11.888], [3.951, 0.449, 11.024], [6.43, 6.566, 7.65], [6.839, 8.137, 13.553], [1.25, 0.537, 7.534], [0.655, 1.933, 5.414], [3.642, 8.702, 6.86], [6.142, 5.999, 9.171], [4.852, 5.469, 12.861], [5.079, 6.776, 10.201], [10.062, 1.309, 9.231], [8.973, 6.764, 10.682], [0.728, 7.141, 8.051], [2.213, 1.768, 9.612], [9.621, 7.134, 5.504], [8.644, 1.46, 8.389], [10.139, 5.967, 7.808], [3.02, 0.403, 5.742], [2.335, 7.048, 13.286], [0.49, 1.534, 14.142], [7.989, 9.136, 11.411], [5.938, 2.13, 11.261], [10.492, 9.018, 11.103], [0.337, 4.702, 14.03], [0.461, 9.756, 5.309], [6.577, 8.862, 12.12], [0.999, 1.764, 8.571], [4.599, 5.641, 11.231], [2.16, 6.698, 7.398], [1.102, 7.243, 9.603], [7.767, 4.006, 11.454], [4.944, 6.432, 6.935], [1.363, 0.512, 5.918], [7.755, 2.452, 9.329], [3.406, 7.092, 16.982], [7.773, 0.113, 8.163], [3.149, 0.412, 9.647], [8.379, 9.39, 5.992], [6.484, 5.49, 13.149], [7.14, 9.61, 7.049], [4.124, 10.233, 6.799], [3.674, 7.267, 7.57], [4.191, 4.177, 13.473], [10.28, 2.947, 6.399], [8.269, 7.869, 14.3], [9.21, 8.041, 11.525], [1.419, 8.447, 10.601], [7.535, 2.437, 10.97], [9.285, 4.757, 13.499], [0.056, 8.493, 7.455], [9.87, 8.713, 6.002], [5.048, 1.067, 12.073], [0.81, 0.788, 12.749], [9.428, 7.785, 13.144], [3.949, 6.732, 13.495], [0.668, 5.034, 15.58], [0.857, 3.148, 13.806], [9.252, 5.818, 6.452], [8.962, 2.128, 6.937], [5.659, 8.001, 11.083], [7.72, 4.357, 13.096], [9.746, 4.379, 5.808], [3.961, 7.389, 9.165], [6.796, 8.162, 7.713], [7.65, 5.815, 6.857], [4.055, 0.388, 8.292], [0.745, 3.134, 7.714], [2.188, 9.624, 9.809], [5.144, 6.798, 21.161], [6.74, 4.763, 16.925], [5.17, 0.556, 17.469], [8.404, 6.073, 17.121], [5.143, 2.914, 22.634], [7.051, 8.673, 18.577], [3.393, 4.21, 22.264], [1.774, 0.548, 17.196], [1.644, 2.915, 22.637], [6.895, 9.462, 22.262], [10.394, 0.432, 20.876], [6.893, 2.961, 20.68], [6.938, 10.125, 17.028], [5.146, 8.167, 22.632], [5.143, 0.107, 22.686], [1.738, 1.795, 18.983], [3.392, 2.96, 20.679], [1.708, 5.776, 17.162], [3.394, 9.461, 22.262], [8.606, 7.106, 18.969], [6.891, 4.211, 22.264], [10.303, 2.926, 18.598], [3.558, 9.788, 16.847], [10.414, 1.559, 17.186], [3.394, 0.433, 20.872], [4.194, 1.484, 13.366], [8.642, 6.797, 21.162], [10.397, 8.211, 20.676], [1.743, 9.59, 18.744], [6.392, 2.12, 16.846], [10.394, 9.458, 22.263], [8.524, 1.942, 19.053], [3.395, 5.683, 20.875], [0.294, 9.58, 16.729], [5.143, 1.789, 19.067], [1.643, 6.797, 21.16], [8.89, 9.61, 18.445], [1.667, 0.948, 15.141], [8.717, 9.12, 15.218], [8.644, 8.166, 22.633], [8.643, 0.108, 22.691], [6.929, 3.202, 18.417], [3.513, 1.842, 17.028], [3.52, 4.601, 16.936], [10.394, 2.958, 20.682], [8.988, 0.097, 16.521], [0.034, 8.396, 18.518], [3.385, 3.194, 18.521], [9.52, 1.238, 14.78], [5.145, 1.548, 21.162], [3.395, 8.21, 20.677], [1.643, 5.356, 22.687], [5.143, 5.357, 22.689], [5.106, 5.816, 17.519], [1.643, 1.547, 21.164], [8.645, 2.916, 22.637], [6.689, 7.282, 17.197], [5.161, 4.297, 18.863], [8.64, 5.357, 22.69], [6.892, 5.683, 20.874], [1.722, 7.009, 18.971], [6.897, 8.212, 20.677], [1.643, 8.165, 22.631], [6.896, 0.435, 20.874], [1.644, 0.106, 22.69], [3.431, 8.444, 18.575], [10.392, 4.211, 22.266], [5.186, 9.558, 18.862], [4.976, 7.009, 19.101], [10.421, 6.941, 17.099], [8.646, 1.548, 21.165], [10.391, 5.683, 20.876], [1.348, 5.743, 13.193], [10.009, 0.512, 11.4], [8.913, 4.289, 18.051], [2.592, 10.221, 13.378], [8.037, 5.391, 10.178], [0.249, 8.322, 15.308], [2.845, 2.993, 13.168], [1.453, 4.251, 18.408], [1.993, 8.122, 14.443], [5.288, 3.0, 14.995], [7.22, 3.091, 13.92], [3.473, 8.274, 15.599], [8.174, 1.536, 13.541]]}, "structure_after_r2SCAN": {"cell_angstrom": [10.5, 10.5, 28.0], "elements": "O O O O O O Si O O O O O Si Si O O Si O O Si O O Si Si O O O Si O Si Si O O O O O Si O O O Si O O Si Si Si O Si Si Si Si Si O O Si Si O O O O O Si O O Si O O O O O O O Hf O Hf Hf O Hf Hf Hf O Hf O O O O O O O Hf Hf O Hf Hf O O O O Hf O O O Hf O O O O Hf O O O O O Hf O O O Hf Hf Hf O Hf O O O Hf Hf O O O O O O O O O O Hf Hf O O O Hf O O Li O Ca Li Li Li O O Ca O Li Li", "tags": "1101110100001111010000111111010101100110101000101111100111111001100000012111212122221221212121112122112121121112211121111222212211221222212111221111111111111", "positions_angstrom": [[8.442, 1.543, 11.695], [5.862, 10.33, 12.48], [5.738, 10.232, 6.421], [8.309, 6.612, 15.089], [2.248, 8.066, 11.854], [3.911, 0.464, 11.024], [6.43, 6.566, 7.65], [6.808, 8.221, 13.496], [1.25, 0.537, 7.534], [0.655, 1.933, 5.414], [3.642, 8.702, 6.86], [6.142, 5.999, 9.171], [4.802, 5.552, 12.824], [5.083, 6.798, 10.188], [10.06, 1.308, 9.224], [8.895, 6.869, 10.528], [0.728, 7.141, 8.051], [2.221, 1.788, 9.592], [9.621, 7.134, 5.504], [8.644, 1.46, 8.389], [10.139, 5.967, 7.808], [3.02, 0.403, 5.742], [2.293, 7.136, 13.234], [0.44, 1.64, 14.037], [7.941, 9.227, 11.33], [5.891, 2.179, 11.182], [10.442, 9.082, 11.0], [0.292, 4.808, 13.934], [0.461, 9.756, 5.309], [6.546, 8.938, 12.068], [0.999, 1.764, 8.571], [4.562, 5.67, 11.197], [2.16, 6.698, 7.398], [1.098, 7.248, 9.603], [7.698, 4.081, 11.379], [4.944, 6.432, 6.935], [1.363, 0.512, 5.918], [7.745, 2.486, 9.28], [3.35, 7.252, 16.892], [7.773, 0.113, 8.163], [3.139, 0.424, 9.634], [8.379, 9.39, 5.992], [6.438, 5.58, 13.086], [7.14, 9.61, 7.049], [4.124, 10.233, 6.799], [3.674, 7.267, 7.57], [4.131, 4.279, 13.456], [10.28, 2.947, 6.399], [8.25, 7.947, 14.214], [9.148, 8.117, 11.411], [1.38, 8.499, 10.557], [7.486, 2.504, 10.915], [9.252, 4.859, 13.363], [0.056, 8.493, 7.455], [9.87, 8.713, 6.002], [5.015, 1.137, 12.037], [0.776, 0.872, 12.659], [9.369, 7.841, 13.02], [3.908, 6.828, 13.427], [0.607, 5.16, 15.478], [0.8, 3.252, 13.706], [9.252, 5.818, 6.452], [8.962, 2.128, 6.937], [5.638, 8.046, 11.048], [7.681, 4.456, 13.018], [9.746, 4.379, 5.808], [3.961, 7.389, 9.165], [6.796, 8.162, 7.713], [7.65, 5.815, 6.857], [4.055, 0.388, 8.292], [0.745, 3.134, 7.714], [2.168, 9.643, 9.74], [5.082, 7.01, 21.051], [6.673, 4.913, 16.822], [5.121, 0.717, 17.369], [8.357, 6.222, 17.029], [5.082, 3.126, 22.524], [6.984, 8.831, 18.461], [3.332, 4.422, 22.154], [1.713, 0.724, 17.111], [1.582, 3.127, 22.527], [6.834, 9.673, 22.152], [10.332, 0.643, 20.766], [6.832, 3.172, 20.57], [6.88, 10.262, 16.899], [5.085, 8.378, 22.522], [5.082, 0.318, 22.576], [1.675, 1.989, 18.868], [3.33, 3.171, 20.57], [1.651, 5.943, 17.054], [3.332, 9.672, 22.152], [8.55, 7.282, 18.86], [6.83, 4.422, 22.154], [10.242, 3.094, 18.489], [3.499, 9.952, 16.742], [10.342, 1.712, 17.081], [3.332, 0.644, 20.763], [4.176, 1.583, 13.324], [8.58, 7.008, 21.052], [10.336, 8.423, 20.566], [1.688, 9.778, 18.653], [6.373, 2.263, 16.755], [10.333, 9.67, 22.153], [8.465, 2.122, 18.948], [3.334, 5.895, 20.765], [0.254, 9.738, 16.633], [5.092, 1.984, 18.948], [1.582, 7.008, 21.05], [8.829, 9.769, 18.33], [1.622, 1.088, 15.041], [8.714, 9.187, 15.134], [8.583, 8.377, 22.523], [8.582, 0.319, 22.581], [6.872, 3.372, 18.319], [3.464, 2.013, 16.923], [3.463, 4.765, 16.842], [10.333, 3.17, 20.572], [8.937, 0.223, 16.416], [-0.018, 8.568, 18.414], [3.326, 3.373, 18.41], [9.476, 1.336, 14.67], [5.084, 1.759, 21.052], [3.334, 8.422, 20.568], [1.582, 5.568, 22.578], [5.082, 5.568, 22.579], [5.053, 5.986, 17.432], [1.582, 1.758, 21.054], [8.584, 3.128, 22.527], [6.648, 7.435, 17.08], [5.098, 4.488, 18.772], [8.579, 5.568, 22.58], [6.831, 5.894, 20.765], [1.663, 7.195, 18.856], [6.836, 8.423, 20.567], [1.582, 8.377, 22.521], [6.835, 0.646, 20.764], [1.583, 0.318, 22.58], [3.373, 8.626, 18.47], [10.331, 4.422, 22.156], [5.129, 9.752, 18.762], [4.945, 7.222, 18.985], [10.364, 7.105, 16.987], [8.584, 1.76, 21.055], [10.33, 5.895, 20.766], [1.313, 5.835, 13.093], [9.948, 0.558, 11.364], [8.852, 4.455, 17.95], [2.549, 10.319, 13.341], [8.022, 5.429, 10.107], [0.205, 8.43, 15.27], [2.81, 3.067, 13.182], [1.383, 4.429, 18.29], [1.939, 8.202, 14.394], [5.281, 3.179, 14.982], [7.189, 3.194, 13.847], [3.409, 8.436, 15.544], [8.106, 1.628, 13.485]]}, "run_times": ["melt and quench of 2 cells with the learned potential PET-MAD, 64 runs (157 atoms): 1,968 to 5,883 s each on 4 vCPUs (AMD EPYC, Intel Xeon).", "r²SCAN relaxation, 127 runs (157 atoms): 94 to 970 s each on 16 vCPUs (AMD EPYC, Intel Xeon).", "HSE06 single point, 4 runs (157 atoms): 369 to 795 s each on 16 vCPUs (AMD EPYC, Intel Xeon)."]}